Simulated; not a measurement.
{"formula": "PrMoO4Cl", "space_group": "P2_1/c", "property": "effective masses", "method": {"name": "r²SCAN without spin–orbit coupling or phonons, as the bare bands' conductivity masses, averaged over each edge's carriers at 300 K", "program": "Our DFT code and BoltzTraP2 26.3.1"}, "notes": ["A carrier's mass is the harmonic mean over directions.", "The distance to the next band is the least at one k-point, among the states within 0.1 eV of the edge.", "Real 4f levels, which are left out, can lie within the gap, and then take the place of a band edge.", "Values are capped at 50 mₑ. A heavier mass is only rough, and the interpolation's noise can make it far too light.", "The remaining notes are on the crystal's structure and ground state.", "Pr is calculated as trivalent, with its 4f electrons held in the core, so their moment and levels are left out. Its PAW file is pslibrary's, regenerated with an added f projector that was set by agreement with VASP.", "Pr's filled 4f level can really lie above the anions' bands, and narrow the gap greatly.", "The gap in r²SCAN is usually too narrow, unless a real 4f level lies inside it."], "caution": "Some of these results are doubtful; see the notes after them.", "structure": {"cell": {"a": 19.138, "b": 5.845, "c": 7.913, "beta": 90.07}, "sites": [["Pr", "4e", 0.1046, 0.1962, 0.122], ["Pr", "4e", 0.3954, 0.695, 0.3729], ["Mo", "4e", 0.1783, 0.7433, 0.8399], ["Mo", "4e", 0.3216, 0.2472, 0.0889], ["O", "4e", 0.1322, 0.0098, 0.4071], ["O", "4e", 0.1356, 0.0187, 0.8449], ["O", "4e", 0.1719, 0.6786, 0.621], ["O", "4e", 0.232, 0.2348, 0.625], ["O", "4e", 0.2679, 0.7419, 0.8789], ["O", "4e", 0.3284, 0.1802, 0.8705], ["O", "4e", 0.3645, 0.5105, 0.658], ["O", "4e", 0.3673, 0.5179, 0.0949], ["Cl", "4e", 0.0106, 0.7357, 0.6282], ["Cl", "4e", 0.4896, 0.2352, 0.8749]], "relaxed_in": "r²SCAN", "starting_structure": "a calculated one from the Materials Project"}, "values": {"electron_mass_mₑ": 3.6, "electron_masses_by_direction_mₑ": {"along c": 1.9, "along b": 3.5, "along a": "over 50"}, "electron_density_of_states_mass_mₑ": 4.8, "effective_density_of_conduction_states_at_300_K_per_cm3": 2.6e+20, "conduction_bottom_at": "Γ", "distance_to_the_next_conduction_band_eV": 0.0, "hole_mass_mₑ": 1.9, "hole_masses_by_direction_mₑ": {"along b": 0.93, "along c": 1.9, "along a": "over 50"}, "hole_density_of_states_mass_mₑ": 2.4, "effective_density_of_valence_states_at_300_K_per_cm3": 9.1e+19, "valence_top_at": "Γ", "distance_to_the_next_valence_band_eV": 0.02}, "ground_state": {"method": "r²SCAN", "program": "our DFT code", "energy_above_hull_meV_per_atom": 0, "magnetic_order_without_4f_moments": "none"}, "notes_on_the_results": {"notes": ["Electrons, whose edge lies at Γ: 1.86 mₑ along c, 3.52 along b and 620 along a, with a harmonic mean of 3.64. Their density-of-states mass, with all bands and valleys, is 4.80 mₑ. Two bands meet at the edge, to within 5 meV.", "Holes, whose edge lies at Γ: 0.93 mₑ along b, 1.85 along c and 960 along a, with a harmonic mean of 1.85. Their density-of-states mass, with all bands and valleys, is 2.35 mₑ. At the edge's own wavevector, the next band lies 0.03 eV lower. Among the states within 0.1 eV of the edge, that vertical distance falls to about 0.02 eV.", "The remaining notes are on the crystal's structure and ground state.", "Learned potentials relaxed some other structures of this formula and put them higher, and DFT didn't calculate them, so one may still be lower."], "on_the_method": {"known_error": "We have no test on bands as narrow as its electrons', whose masses depend strongly on the functional, and whose real carriers often hop as small polarons."}}, "run_times": {"this_property": ["Our DFT code, r²SCAN single point with band energies, 6 runs (56 atoms, 12 k-points): from 12 s (bands at 1 k-point) to 2.5 min (bands at 320 k-points) on 16 vCPUs (AMD EPYC), summing to 8.5 min.", "BoltzTraP2, band interpolation and Boltzmann transport (56 atoms, 16 bands, 265 irreducible k-points): 4 s on 4 vCPUs (AMD EPYC).", "Together these used 2.3 vCPU-hours."]}}